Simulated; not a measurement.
{"formula": "MnNi4Pt4", "space_group": "I4/mmm", "property": "magnetic moments under pressure", "method": {"name": "r²SCAN, from cells of slightly less and more volume with the shape and atoms relaxed, at 0 K", "program": "dft", "known_error": "In our tests of r²SCAN on three strongly magnetic metals, the net moment's fall with pressure was within 12% of the measured one in two of them, but three times too small in YFe₂, and in 29 crystals whose d ln m/d ln V was 1 or more, another meta-GGA found no magnetic order in half, and typically differed by a factor of two in the rest."}, "notes": ["The values leave out spin–orbit coupling.", "The remaining notes are on the crystal's structure and ground state.", "r²SCAN can give a metal moments that are too large, or that the real one lacks, and can choose the wrong order."], "structure": {"cell": {"a": 7.923, "c": 3.772}, "sites": [["Mn", "2a", 0, 0, 0], ["Ni", "8h", 0.336, 0.336, 0], ["Pt", "8i", 0.3213, 0, 0]], "relaxed_in": "r²SCAN", "starting_structure": "a calculated one from the Alexandria database"}, "values": {"log_moment_slope_with_log_volume": 0.81, "hydrostatic_bulk_modulus_GPa": 215}, "ground_state": {"method": "r²SCAN", "program": "dft", "energy_above_hull_meV_per_atom": 34, "magnetic_order": "ferromagnetic"}, "notes_on_the_results": {"notes": ["With 2% less and more volume (steps of 0.02 in ln V), and the shape and atoms relaxed, in the same magnetic order, the pressure changes by +4.52 and −4.08 GPa, which is a bulk modulus of 215 GPa. Each 1% of volume changes a by 0.35% and c by 0.30%.", "The integral of the spin density's size, which is 1.04 μB per atom, changes by −1.65% when squeezed and by +1.57% when stretched, so d ln m/d ln V is 0.81. The net moment changes by −0.125 and +0.120 μB per formula unit."]}, "run_times": {"this_property": ["r²SCAN relaxation in a fixed cell, 5 runs (9 atoms, 1,029 k-points, spin-polarised): from 14 s to 41 s (both of those: 1 step) on 16 vCPUs (Intel Xeon), summing to 2.4 min."]}}